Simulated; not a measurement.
{"formula": "CsLaNiBr6", "space_group": "P312", "property": "magnetic ground state among collinear orders", "method": {"name": "r²SCAN+U+rVV10 (U = 2.4 eV on Ni)", "program": "dft", "known_error": "On oxides and halides with a U in our tests, it told rightly whether a magnet has a net moment or is an antiferromagnet in 158 of 184, missed measured ordered moments by 0.3 μB on average, and gave an order to 10 of 11 that really have none. Its competing phases and elements may have used any of our builds. Put on one zero, their energies agreed within 0.13 meV per atom in nine of ten, but about one magnetic run in fifty ended in another state."}, "notes": ["The moments are spins alone, and a site's is that within a sphere whose radius is about 0.4 of its atom's shortest bond.", "In our tests on five chlorides and bromides, the gap in r²SCAN with a U was up to 1.5 eV too narrow."], "caution": "Some of these results are doubtful; see the notes after them.", "structure": {"cell": {"a": 7.137, "c": 7.968}, "sites": [["Cs", "1a", 0, 0, 0], ["La", "1d", "1/3", "2/3", 0.5], ["Ni", "1f", "2/3", "1/3", 0.5], ["Br", "6l", 0.3814, 0.0376, 0.6945]], "relaxed_in": "r²SCAN+U+rVV10 (U = 2.4 eV on Ni)", "starting_structure": "a calculated one from the Alexandria database"}, "values": {"magnetic_order": "ferromagnetic", "kind_of_order_is_decided_in_this_method": false, "net_moment_μB_per_formula_unit": 2.0, "magnetisation_T": 0.066, "site_moments_μB": {"Ni": 1.66, "Br": 0.04}, "list_of_orders": [{"order": "spins opposed in none of the Ni–Ni pairs at 7.14 Å and all at 7.97 Å", "energy_meV_per_magnetic_atom": -0.1}, {"order": "spins opposed in 2/3 of the Ni–Ni pairs at 7.14 Å and none at 7.97 Å", "energy_meV_per_magnetic_atom": 0.0}, {"order": "parallel spins", "energy_meV_per_magnetic_atom": 0}, {"order": "spins opposed in 2/3 of the Ni–Ni pairs at 7.14 Å and all at 7.97 Å", "energy_meV_per_magnetic_atom": 0.0}]}, "ground_state": {"method": "r²SCAN+U+rVV10", "program": "dft", "energy_above_hull_meV_per_atom": 111}, "notes_on_the_results": {"notes": ["By their coarse meshes of k-points, the list's energies can be several meV off.", "The magnetic order is undecided, since the lowest states are too close to rank with confidence. One of them has opposed spins and no net moment, and the values are for another. The spins lie 7.1 Å or more apart and hardly couple, so they would be paramagnetic at all but the lowest temperatures.", "No state is clearly lower than this one, of those found from five collinear starts. The list's distances and energies, per Ni, are from rougher runs with fewer k-points, on the structure relaxed from parallel spins. With the full k-points, and relaxed only where that promised a gain, the best other state lies 0.1 meV per Ni lower. That is so slight that parallel spins are shown by convention. The list leaves out the state without moments, which lies at +2207."]}}